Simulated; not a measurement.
{"formula": "Rh3Tl2S2", "space_group": "R-3m", "property": "relaxed structure and formation energy", "method": {"name": "r²SCAN", "program": "dft", "known_error": "On compounds other than oxides and halides in our tests, it missed measured formation enthalpies by 0.06 eV per atom and volumes by 1.6% on average. Its competing phases and elements may have used any of our builds. Put on one zero, their energies agreed within 0.13 meV per atom in nine of ten, but about one magnetic run in fifty ended in another state."}, "notes": ["A learned potential took the relaxation's first steps, and DFT finished it. No distortion of lower symmetry was looked for, except any that an order of spins or orbitals brings, so the crystal may be unstable against one.", "The values with spin–orbit coupling rest on a further run, with no atom moved. All the others leave it out.", "The hull is built from a list of measured and predicted phases of these elements, in the same method. Most of those were relaxed by a learned potential and then loosely by DFT, which in a few left the potential's cell as it was.", "In our tests the cohesive energies of 22 transition metals missed by 0.4 eV per atom on average, and a compound carries its elements' errors in proportion.", "Without spin–orbit coupling, which lowers free atoms of Tl, Pb, Bi and Po, the cohesive energy is too high.", "The states at the Fermi level are averaged over about 0.1 eV.", "A label such as Tl1 counts that element's sites, in the structure's order.", "The formation energy is relative to fcc Rh, hcp Tl and orthorhombic S₈.", "Our list of phases has no other structure of this formula, so none was compared."], "values": {"formation_energy_eV_per_atom": -0.409, "energy_above_hull_meV_per_atom": 0, "cohesive_energy_eV_per_atom": 4.18, "band_gap_eV": 0.0, "states_at_fermi_level_per_eV_per_atom": 0.58, "unenhanced_sommerfeld_coefficient_mJ_per_K2_per_mol_of_atoms": 1.36, "density_g_per_cm3": 9.87, "volume_Å3_per_atom": 18.79, "magnetic_order": "none", "formation_energy_with_spin_orbit_eV_per_atom": -0.403, "band_gap_with_spin_orbit_eV": 0.0, "states_at_fermi_level_with_spin_orbit_per_eV_per_atom": 0.62, "dimensions_of_bonding": 3, "is_polar": false, "nearest_neighbours_Å": {"Rh–S": 2.29, "Rh–Tl": 2.84}, "neighbours": {"Rh": "2 S at 2.29 Å (180° apart), 4 Rh at 2.84 Å and 4 Tl (2 at 2.84 and 2 at 2.86 Å)", "Tl1": "6 Rh at 2.86 Å and 6 S at 3.37 Å [2 more S at 3.95 Å]", "Tl2": "6 Rh at 2.84 Å and 2 S at 3.09 Å [6 more S at 3.65 Å]", "S": "3 Rh at 2.29 Å and 4 Tl (1 at 3.09 and 3 at 3.37 Å)"}, "lowest_mixture_of_other_formulas": [{"formula": "Rh9Tl7S4", "space_group": "R-3m", "share_of_atoms": 0.632, "formation_energy_eV_per_atom": -0.307, "structure_is_from": "our own calculations"}, {"formula": "Rh17S15", "space_group": "Pm-3m", "share_of_atoms": 0.271, "formation_energy_eV_per_atom": -0.553, "structure_is_from": "the Materials Project"}, {"formula": "Tl2S", "space_group": "P3", "share_of_atoms": 0.097, "formation_energy_eV_per_atom": -0.436, "structure_is_from": "the Materials Project"}], "energy_above_that_mixture_meV_per_atom": -23}, "structure": {"cell": {"a": 5.689, "c": 14.077}, "sites": [["Rh", "9d", 0.5, 0, 0.5], ["Tl", "3a", 0, 0, 0], ["Tl", "3b", 0, 0, 0.5], ["S", "6c", 0, 0, 0.2805]], "relaxed_in": "r²SCAN", "before_relaxation": {"source": "a calculated one from the Materials Project", "space_group": "R-3m", "cell": {"a": 5.696, "c": 14.095}, "sites": [["Rh", "9d", 0.5, 0, 0.5], ["Tl", "3a", 0, 0, 0], ["Tl", "3b", 0, 0, 0.5], ["S", "6c", 0, 0, 0.2803]]}}, "notes_on_the_results": {"notes": ["Through its 6 S, Tl1 shares edges with 6 Tl, and corners with 6 Tl (Tl–S–Tl 77°). Through its 2 S, Tl2 shares corners with 6 Tl (Tl–S–Tl 77°). That count leaves out Rh.", "The relaxed crystal is itself among the listed phases, one from the Materials Project, and the Materials Project or the COD lists a sample in its space group.", "No lower state came from starting with parallel or opposed spins."]}, "run_times": {"relaxation_and_ground_state": ["r²SCAN single point, 8 runs: from 5 s (7 atoms, 6×6×6 k-mesh, light settings) to 15 s (7 atoms, 6×6×6 k-mesh, spin-polarised, light settings) on 4 vCPUs (AMD EPYC), summing to 72 s.", "r²SCAN single point, 3 runs (14 atoms, 108 k-points, spin-polarised, light settings): 7 to 11 s each on 16 vCPUs (AMD EPYC), summing to 29 s.", "r²SCAN relaxation (7 atoms, 7×7×7 k-mesh, 5 steps): 13 s on 4 vCPUs (AMD EPYC).", "r²SCAN single point with band energies (7 atoms, 7×7×7 k-mesh, bands at 189 k-points): 16 s on 4 vCPUs (AMD EPYC).", "r²SCAN single point with density of states (7 atoms, 5×5×5 k-mesh, 10×10×10 k-mesh for the density of states): 10 s on 4 vCPUs (AMD EPYC).", "r²SCAN+SOC single point with density of states (7 atoms, 5×5×5 k-mesh, 10×10×10 k-mesh for the density of states): 9 s on 16 vCPUs (AMD EPYC).", "Together these used 18 vCPU-minutes."]}}